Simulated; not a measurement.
{"formula": "ScHf3", "space_group": "Pmm2", "property": "orbital make-up of the electronic states", "method": {"name": "r²SCAN, with Löwdin's projections of the states", "program": "our DFT code", "known_error": "In our tests on 61 crystals, our DFT code and VASP agreed within 0.05 eV on a centre and 1 point on a share nine times in ten, but another choice of orbitals often changes a share by 10 to 60% of itself, and typically moves a centre by 0.1 eV, or by 0.3 for an early metal's d and 0.7 for a metal's p."}, "notes": ["Our DFT code projects the states on free atoms' orbitals, made orthogonal by Löwdin's method, and our own script averages over energy, so counts and shares are approximate.", "A shell's centre is the mean energy of the middle 80% of its filled states, over all its element's atoms, and its marks are the means around their 10% and 90% points. Its count includes its share of the bonds, so a formally empty shell has one too.", "Energies are from the Fermi level, and states are counted down to −17 eV. A shell may have gaps between its marks, so its centre is a mean and needn't be a level. Weight in a distant band can pull a mark far out, and the centre too.", "Densities of states are of both spins, and are converged to about 5%, except beside narrow peaks and in dips. Those at the Fermi level are averaged over about 0.1 eV, so beside a steep edge they take in its tail.", "The rest of the states lies in shells that aren't named, such as most elements' outer s, or in no orbital, as between the atoms. Most metals' empty p shells aren't projected on, so their neighbours' counts and shares take in part of that weight.", "The d shell of Sc is wide enough to take in part of the neighbours' states, so its weight in the filled states and at the Fermi level can be too high.", "These states are calculated without spin–orbit coupling, which would split Hf 5d."], "values": {"filled_shells": {"Sc 3d": {"electrons_per_atom": 1.8, "centre_eV": -1.21, "lower_mark_eV": -2.9, "upper_mark_eV": -0.3}, "Hf 5d": {"electrons_per_atom": 3.1, "centre_eV": -1.42, "lower_mark_eV": -3.0, "upper_mark_eV": -0.3}}, "states_at_the_fermi_level_per_eV_per_atom": 0.65, "mean_states_per_eV_per_atom_in_ranges_from_the_fermi_level": {"−1.5 to 0 eV": 1.16, "−0.3 to 0 eV": 0.91, "0 to 0.3 eV": 0.62, "0 to 1.5 eV": 1.21}, "shares_at_the_fermi_level_percent": {"Hf 5d": 71, "Sc 3d": 17, "the rest": 12}, "states_at_the_fermi_level_per_eV_per_atom_of_its_element": {"Sc 3d": 0.45, "Hf 5d": 0.61}}, "structure": {"cell": {"a": 3.214, "b": 5.041, "c": 5.597}, "sites": [["Sc", "1a", 0, 0, 0], ["Hf", "1b", 0, 0.5, 0.3313], ["Hf", "1c", 0.5, 0, 0.4956], ["Hf", "1d", 0.5, 0.5, 0.825]], "relaxed_in": "r²SCAN", "starting_structure": "a calculated one from the Alexandria database"}, "ground_state": {"method": "r²SCAN", "program": "our DFT code", "energy_above_hull_meV_per_atom": 9, "magnetic_order": "none"}, "notes_on_the_results": {"notes": ["Within 1.5 eV of the Fermi level the density of states, per eV and atom and averaged over about 0.1 eV, is highest (1.70) at +1.25 eV. Within 1.5 eV of the Fermi level it is lowest (0.62) at +0.30 eV."]}, "run_times": {"this_property": ["Our DFT code, r²SCAN single point with density of states (4 atoms, 539 k-points, 3,120-point k-mesh for the density of states): 2.6 min on 4 vCPUs (Intel Xeon)."]}}